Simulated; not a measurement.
{"material": "Ca on GaP(001)", "family": "semiconductors under one contact", "design": {"semiconductor": "GaP", "face": "(001)", "contact": "Ca"}, "name": "Ca on GaP(001)", "semiconductor": "GaP", "semiconductor_face": "(001)", "contact": "Ca", "contact_structure": "fcc", "contact_space_group": "Fm-3m", "spin": "none, so any magnetic order is left out", "terminating_element": null, "segregated_element": null, "method": "Periodic cells of alternating semiconductor and contact, each with two interfaces and its own orientation of the contact, which takes the strain. The learned potential PET-MAD chose each cell's endings and arrangement. Our DFT code then relaxed all but the semiconductor's middle in r²SCAN (PAW, 480 eV). A barrier joins r²SCAN's Fermi level to the bulk's HSE06 band edges through the electrostatic potential in that middle, with spin–orbit coupling in the valence edge. It and the interface energy are means of the cell's two interfaces. The interface energy is against the bulk semiconductor and the strained contact, whose strain energy is the learned potential's, at the chemical potentials given, which are in the middle of any range that is left free, and against the pure element for any added atoms. That with no reservoir has each cell at the potentials that favour it least, of those that the two crystals allow. A relaxation has settled once its forces are under 0.12 eV/Å and the next step promises under 0.03 eV, or once they are under 0.35 eV/Å and two steps have gained under 0.03 eV.", "check_against_measurements": {"summary": "The calculated electron barriers were compared with 84 published values, for cleanly laid metals and a few silicides on 16 semiconductors, and their difference between two semiconductors under one contact was 0.42 eV off (root mean square), or 0.38 eV without two partly finished cases. Diamond, SiC, GaN and ZnO were then set aside, as their barriers had been 0.6 to 1.2 eV off in separate checks of changing the contact, and on the other eleven it was 0.30 eV off, against 0.58 eV for predicting none, with barriers that were 0.16 eV too low on average, and nearly 0.4 eV on ZnS, ZnTe and CdTe. The difference between two contacts on one III–V crystal was worse than predicting none, and so was that between two nitrides or other such compounds on Si or Ge. On Ge, counting a later comparison, six of the seven contacts that were calculated under 0.35 eV measure 0.49 to 0.60. The ordered alloys, InAs, GaSb, AlSb, AlP, BP, BAs, BeTe, CdSe, the polar faces of CdS, compound contacts on any of these but Si and Ge, hole barriers, interface energies and the effect of changing the face are unchecked.", "properties": {"electron barrier": {"bar": "missed, with an error in a change of 0.42 eV, against a bar of 0.40 and 1.50 for predicting no change, once two partly finished cases are counted", "least_change_taken_as_resolved": "0.45 eV"}}, "failed": {"a barrier's change between two contacts on one III–V crystal": "an error in a change of 0.22 eV, against a bar of 0.40 and 0.17 for predicting no change", "a barrier's change between two nitrides or other such compounds on Si or Ge": "an error in a change of 0.36 eV, against a bar of 0.40 and 0.26 for predicting no change"}}, "notes": ["every interface is clean and at 0 K; the search lets the outer 3 to 4 Å of each crystal mix, which for a reactive metal can take up most or all of the contact, as that may be only 11 Å thick", "the search is short and can miss the lowest arrangement, and the barriers have no image lowering or band bending", "the k-mesh is shifted to leave out the zone's centre, so states at a band's very edge aren't sampled; a negative barrier means that the Fermi level lies in the band, and its size is rough", "VASP supplied the band edges' small steps from the k-mesh to the true extrema, and the spin–orbit shift"], "caution": "Some of these results are doubtful; see the notes after them.", "electron_barrier_eV": 0.7, "hole_barrier_eV": 1.54, "hse06_band_gap_eV": 2.23, "interface_energy_J_per_m2": -2.74, "interface_energy_with_no_reservoir_J_per_m2": -2.32, "values_are": "means over the cells", "cells_without_a_result": 0, "barrier_standard_error_eV": 0.62, "barrier_standard_error_is": "from the difference between a cell's two interfaces", "chemical_potentials_against_the_elements_eV": {"Ga": -0.53, "P": -0.53, "Ca": 0.0}, "cells": [{"contact_face": "(100)", "contact_strains_percent": [-2.1, -2.1], "area_angstrom2": 59.4, "formula": "Ca21Ga32P38", "electron_barrier_eV": 0.7, "hole_barrier_eV": 1.54, "interface_energy_J_per_m2": -2.74, "rough_electron_barriers_at_the_semiconductors_upper_and_lower_faces_from_the_field_in_its_middle_eV": [0.08, 1.31], "k_mesh": [4, 4, 1], "largest_force_eV_per_angstrom": 0.102, "relaxation_settled": true, "thickest_mixed_layer_angstrom": 5.4, "contact_atoms": 21, "contact_atoms_over_3.6_angstrom_from_the_semiconductors": 0, "structure_from_the_learned_potential": {"lattice_angstrom": [[7.707, 0.0, 0.0], [0.0, 7.707, 0.0], [0.815, 4.016, 35.294]], "species": ["P", "Ca", "Ca", "Ca", "Ca", "P", "P", "Ca", "Ca", "Ca", "Ca", "P", "P", "Ga", "Ga", "Ga", "Ca", "P", "Ga", "P", "P", "P", "Ga", "Ga", "Ga", "Ga", "P", "P", "P", "P", "Ga", "Ga", "Ga", "Ga", "P", "P", "P", "P", "Ga", "Ga", "Ga", "Ga", "P", "P", "P", "P", "Ga", "Ga", "Ga", "Ga", "P", "P", "P", "P", "Ga", "Ga", "Ga", "Ga", "P", "P", "P", "P", "Ga", "Ga", "Ga", "Ga", "P", "P", "P", "P", "Ga", "Ga", "Ga", "Ga", "Ca", "Ca", "Ca", "Ca", "P", "P", "P", "Ca", "Ca", "P", "Ca", "Ca", "P", "Ca", "Ca", "Ca", "Ca"], "cartesian_positions_angstrom": [[1.903, 6.5, -14.785], [3.902, 0.816, -15.021], [0.03, 0.942, -14.875], [0.035, 4.505, -14.105], [3.944, 4.595, -14.47], [-0.014, 2.129, -12.312], [3.827, 2.344, -12.809], [2.003, 7.816, -11.912], [5.593, 7.986, -11.666], [5.715, 3.746, -11.087], [2.01, 3.688, -11.061], [3.839, 5.947, -10.392], [-0.012, 6.027, -10.378], [5.115, 1.881, -8.896], [1.948, 5.867, -8.853], [5.732, 5.895, -8.852], [0.054, 1.115, -9.244], [5.763, 3.858, -7.586], [2.715, 1.766, -8.987], [5.76, 0.048, -7.418], [1.92, 3.798, -7.637], [1.982, 7.721, -7.419], [3.833, 3.864, -6.193], [3.868, -0.007, -6.046], [0.004, 3.853, -6.194], [0.017, -0.003, -6.067], [3.854, 5.781, -4.769], [3.854, 1.927, -4.769], [0.0, 5.781, -4.769], [0.0, 1.927, -4.769], [5.781, 1.927, -3.406], [5.781, 5.781, -3.406], [1.927, 1.927, -3.406], [1.927, 5.781, -3.406], [5.781, 3.854, -2.044], [5.781, 0.0, -2.044], [1.927, 3.854, -2.044], [1.927, 0.0, -2.044], [0.0, 0.0, -0.681], [0.0, 3.854, -0.681], [3.854, 0.0, -0.681], [3.854, 3.854, -0.681], [0.0, 1.927, 0.681], [0.0, 5.781, 0.681], [3.854, 1.927, 0.681], [3.854, 5.781, 0.681], [1.927, 5.781, 2.044], [1.927, 1.927, 2.044], [5.781, 5.781, 2.044], [5.781, 1.927, 2.044], [1.927, 0.0, 3.406], [1.927, 3.854, 3.406], [5.781, 0.0, 3.406], [5.781, 3.854, 3.406], [3.854, 3.854, 4.769], [3.854, 0.0, 4.769], [7.708, 3.854, 4.769], [7.708, 0.0, 4.769], [3.85, 5.78, 6.132], [3.856, 1.927, 6.168], [7.709, 5.777, 6.13], [7.709, 1.928, 6.165], [1.923, 5.788, 7.455], [5.782, 5.782, 7.445], [5.786, 1.929, 7.511], [1.927, 1.894, 7.508], [5.809, 7.662, 8.89], [1.924, 3.877, 8.899], [1.912, 7.656, 8.937], [5.76, 3.907, 8.929], [0.03, 4.585, 10.172], [3.89, 7.054, 10.154], [3.787, 4.561, 10.231], [7.669, 7.301, 10.422], [1.939, 1.966, 11.106], [5.668, 2.02, 11.064], [5.872, 5.618, 12.204], [1.77, 5.976, 12.337], [4.07, 0.111, 12.475], [7.694, 3.439, 12.514], [3.734, 3.852, 12.549], [2.788, 1.775, 14.413], [6.613, 1.077, 14.19], [1.058, 7.118, 15.057], [3.84, 6.008, 14.889], [8.061, 4.466, 15.161], [4.722, 0.963, 16.477], [3.226, 3.222, 17.677], [2.384, 7.361, 17.652], [6.924, 2.413, 17.963], [6.447, 6.594, 17.431]]}, "structure_relaxed_in_r2scan": {"lattice_angstrom": [[7.707, 0.0, 0.0], [0.0, 7.707, 0.0], [0.85, 4.119, 35.403]], "species": ["P", "Ca", "Ca", "Ca", "Ca", "P", "P", "Ca", "Ca", "Ca", "Ca", "P", "P", "Ga", "Ga", "Ga", "Ca", "P", "Ga", "P", "P", "P", "Ga", "Ga", "Ga", "Ga", "P", "P", "P", "P", "Ga", "Ga", "Ga", "Ga", "P", "P", "P", "P", "Ga", "Ga", "Ga", "Ga", "P", "P", "P", "P", "Ga", "Ga", "Ga", "Ga", "P", "P", "P", "P", "Ga", "Ga", "Ga", "Ga", "P", "P", "P", "P", "Ga", "Ga", "Ga", "Ga", "P", "P", "P", "P", "Ga", "Ga", "Ga", "Ga", "Ca", "Ca", "Ca", "Ca", "P", "P", "P", "Ca", "Ca", "P", "Ca", "Ca", "P", "Ca", "Ca", "Ca", "Ca"], "cartesian_positions_angstrom": [[1.918, 6.484, -14.751], [3.872, 0.833, -15.04], [-0.007, 0.871, -14.93], [-0.016, 4.506, -14.193], [3.911, 4.521, -14.509], [-0.009, 2.14, -12.394], [3.846, 2.321, -12.789], [2.019, 7.84, -11.943], [5.598, 7.984, -11.728], [5.72, 3.73, -11.128], [1.994, 3.676, -11.109], [3.838, 5.945, -10.383], [0.001, 6.004, -10.386], [5.107, 1.872, -8.909], [1.956, 5.863, -8.857], [5.741, 5.883, -8.87], [0.041, 1.054, -9.316], [5.763, 3.848, -7.592], [2.695, 1.81, -8.951], [5.755, 0.045, -7.432], [1.935, 3.806, -7.615], [1.977, 7.738, -7.43], [3.841, 3.88, -6.202], [3.865, -0.012, -6.061], [0.004, 3.855, -6.22], [0.011, -0.004, -6.094], [3.854, 5.781, -4.769], [3.854, 1.927, -4.769], [0.0, 5.781, -4.769], [0.0, 1.927, -4.769], [5.781, 1.927, -3.406], [5.781, 5.781, -3.406], [1.927, 1.927, -3.406], [1.927, 5.781, -3.406], [5.781, 3.854, -2.044], [5.781, 0.0, -2.044], [1.927, 3.854, -2.044], [1.927, 0.0, -2.044], [0.0, 0.0, -0.681], [0.0, 3.854, -0.681], [3.854, 0.0, -0.681], [3.854, 3.854, -0.681], [0.0, 1.927, 0.681], [0.0, 5.781, 0.681], [3.854, 1.927, 0.681], [3.854, 5.781, 0.681], [1.927, 5.781, 2.044], [1.927, 1.927, 2.044], [5.781, 5.781, 2.044], [5.781, 1.927, 2.044], [1.927, 0.0, 3.406], [1.927, 3.854, 3.406], [5.781, 0.0, 3.406], [5.781, 3.854, 3.406], [3.854, 3.854, 4.769], [3.854, 0.0, 4.769], [7.708, 3.854, 4.769], [7.708, 0.0, 4.769], [3.851, 5.779, 6.122], [3.855, 1.924, 6.16], [7.709, 5.782, 6.119], [7.712, 1.925, 6.151], [1.924, 5.789, 7.466], [5.783, 5.785, 7.456], [5.788, 1.925, 7.519], [1.926, 1.897, 7.527], [5.822, 7.668, 8.893], [1.904, 3.882, 8.891], [1.908, 7.656, 8.937], [5.77, 3.898, 8.9], [0.01, 4.543, 10.204], [3.897, 7.053, 10.166], [3.799, 4.543, 10.204], [7.676, 7.251, 10.392], [1.97, 1.961, 11.151], [5.661, 2.044, 11.12], [5.87, 5.598, 12.322], [1.789, 5.931, 12.392], [4.043, 0.104, 12.46], [7.712, 3.421, 12.496], [3.756, 3.812, 12.474], [2.814, 1.781, 14.473], [6.64, 0.956, 14.289], [1.164, 7.07, 15.028], [3.883, 5.928, 14.976], [7.893, 4.493, 15.191], [4.726, 1.077, 16.514], [3.118, 3.29, 17.769], [2.372, 7.427, 17.658], [6.831, 2.486, 18.012], [6.431, 6.681, 17.458]]}}], "notes_on_the_results": {"notes": ["in cell 1 the two interfaces together are rich in the semiconductor's anions, as the search could choose among a face's endings and add atoms; a real contact with fewer to draw on could have another barrier", "in cell 1 none of the contact's atoms is clear of the semiconductor's, so the Fermi level is the reacted layer's, which needn't be a metal", "at electron barriers under 0.14 eV the Fermi level is inside r²SCAN's own conduction band, whose electrons may hold the barrier up", "in its cell the two crystals have mixed, so the interface isn't abrupt: the barrier there is that of the mixed layer found, and not of the contact's own crystal and face, and the interface energy includes the heat of that reaction, as far as this thin cell and short search let it go", "the search could add or remove atoms at the chemical potentials given, as if from a reservoir, and the interface energy includes what that gained; had the two crystals been their only source, with pure elements left over, the same cells would give −2.32 J/m², or less if those elements reacted in turn", "in cell 1 the thin contact has sheared, changed its structure or lost its order, as most atoms in its middle have left its crystal's sites, and the interface energy includes what that gained"]}, "run_times": ["structure search with the learned potential PET-MAD, 3 runs (91 to 145 atoms): 380 to 636 s each on 16 vCPUs (AMD EPYC).", "r²SCAN relaxation in our DFT code (91 atoms): 54 s on 16 vCPUs (AMD EPYC).", "r²SCAN single point in our DFT code (91 atoms): 211 s on 16 vCPUs (AMD EPYC)."]}